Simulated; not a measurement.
{"formula": "NiH4I2O10·6H2O", "space_group": "P2_1/c", "property": "Bader charges", "method": {"name": "r²SCAN+rVV10, with Bader's analysis of the density", "program": "our DFT code", "known_error": "In our tests on over 100 crystals, our DFT code's and VASP's mean charges of an element differed by 0.01 e in the median, and by about 0.3 e at most, in perchlorates, where our DFT code's match a calculation with all the electrons."}, "notes": ["Sites are numbered by element in the order of the structure's list, and are given only where an element's atoms differ by 0.05 e or more.", "A Bader charge is not an oxidation state: in a salt it's usually smaller, and in an alloy it also counts how the atoms share the space.", "Our own script averages the atoms' charges, and gives any maximum of the density on a bond between two like atoms of a non-metal or metalloid to those atoms.", "The values leave out spin–orbit coupling.", "The remaining notes are on the crystal's structure and ground state.", "Without a U, the gap in r²SCAN+rVV10 of a compound with moments on an open d shell can be several times too narrow.", "r²SCAN+rVV10 can choose the wrong magnetic order, or give one to a crystal that really has none."], "caution": "The crystal's structure or ground state is in some doubt; see the notes after the results.", "structure": {"cell": {"a": 10.708, "b": 5.311, "c": 11.534, "beta": 112.2}, "sites": [["Ni", "2a", 0, 0, 0], ["H", "4e", 0.0408, 0.1424, 0.2277], ["H", "4e", 0.1171, 0.6599, 0.3455], ["H", "4e", 0.111, 0.545, 0.0871], ["H", "4e", 0.1864, 0.2297, 0.4709], ["H", "4e", 0.2046, 0.7349, 0.6557], ["H", "4e", 0.2457, 0.1562, 0.1071], ["H", "4e", 0.3641, 0.5761, 0.393], ["H", "4e", 0.4772, 0.6479, 0.6735], ["I", "4e", 0.3768, 0.0259, 0.3753], ["O", "4e", 0.0303, 0.6712, 0.354], ["O", "4e", 0.1091, 0.7156, 0.1183], ["O", "4e", 0.1641, 0.2315, 0.0454], ["O", "4e", 0.2172, 0.1707, 0.3476], ["O", "4e", 0.3114, 0.7132, 0.412], ["O", "4e", 0.3556, 0.5744, 0.7184], ["O", "4e", 0.4383, 0.1071, 0.5572], ["O", "4e", 0.4437, 0.1513, 0.853]], "relaxed_in": "r²SCAN+rVV10", "starting_structure": "a calculated one from the Materials Cloud three-dimensional crystals database, as copied in the data set Massive Atomic Diversity"}, "values": {"mean_charges_e": {"Ni": 1.39, "H": 0.64, "I": 3.61, "O": -1.18}, "charges_of_unlike_sites_e": {"O1": -1.22, "O2": -1.24, "O3": -1.25, "O4": -1.14, "O5": -1.17, "O6": -1.16, "O7": -1.07, "O8": -1.19}, "mean_basin_volumes_Å3": {"Ni": 8.9, "H": 1.7, "I": 8.7, "O": 15.7}}, "ground_state": {"method": "r²SCAN+rVV10", "program": "our DFT code", "energy_above_hull_meV_per_atom": 26, "magnetic_order": "ferromagnetic", "kind_of_order_is_decided_in_this_method": false}, "notes_on_the_results": {"notes": ["The remaining notes are on the crystal's structure and ground state.", "The magnetic order is undecided, since the lowest states are too close to rank with confidence."]}, "run_times": {"this_property": ["Our DFT code, r²SCAN+rVV10 single point with Bader charges (70 atoms, 72 k-points, spin-polarised): 3.2 min on 16 vCPUs (Intel Xeon)."]}}